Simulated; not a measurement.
{"formula": "La3Ir4P4", "space_group": "Immm", "property": "Bader charges", "method": {"name": "r²SCAN, with Bader's analysis of the density", "program": "our DFT code", "known_error": "In our tests on over 100 crystals, our DFT code's and VASP's mean charges of an element differed by 0.01 e in the median, and by about 0.3 e at most, in perchlorates, where our DFT code's match a calculation with all the electrons."}, "notes": ["Sites are numbered by element in the order of the structure's list, and are given only where an element's atoms differ by 0.05 e or more.", "A Bader charge is not an oxidation state: in a salt it's usually smaller, and in an alloy it also counts how the atoms share the space.", "Our own script averages the atoms' charges, and gives any maximum of the density on a bond between two like atoms of a non-metal or metalloid to those atoms.", "Electrons between the atoms, as in an electride, count as an atom's unless the density has a maximum there.", "The values leave out spin–orbit coupling."], "structure": {"cell": {"a": 4.104, "b": 4.115, "c": 24.385}, "sites": [["La", "2a", 0, 0, 0], ["La", "4j", 0.5, 0, 0.3549], ["Ir", "4i", 0, 0, 0.247], ["Ir", "4j", 0.5, 0, 0.0975], ["P", "4i", 0, 0, 0.4498], ["P", "4j", 0.5, 0, 0.1942]], "relaxed_in": "r²SCAN", "starting_structure": "a calculated one from the Open Quantum Materials Database"}, "values": {"mean_charges_e": {"La": 1.61, "Ir": -0.71, "P": -0.5}, "charges_of_unlike_sites_e": {"Ir1": -0.46, "Ir2": -0.95, "P1": -0.75, "P2": -0.25}, "mean_basin_volumes_Å3": {"La": 19.4, "Ir": 20.2, "P": 16.7}}, "ground_state": {"method": "r²SCAN", "program": "our DFT code", "energy_above_hull_meV_per_atom": 31, "magnetic_order": "none"}, "run_times": {"this_property": ["Our DFT code, r²SCAN single point with Bader charges (11 atoms, 560 k-points): 16 s on 16 vCPUs (AMD EPYC)."]}}